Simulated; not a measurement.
{"formula": "Fr3Lu(PO4)2", "space_group": "P-3m1", "property": "point defect", "of": {"defect": "Cl on O's site", "site": ["O", "2d", "1/3", "2/3", 0.8714]}, "method": {"name": "r²SCAN supercell at one k-point, searched from several starting structures in PBEsol, relaxed in VASP, given its energies by single points in our DFT code, corrected for its size, and set against HSE06's band edges", "program": "VASP 6.6.1 for the supercells' structures, with our DFT code for their energies, our DFT code for the band edges and the permittivity, and pydefect 0.10.1 for the correction", "known_error": "Twenty donors' levels were 0.15 eV from measured ones on average, but the seven deeper than 0.1 eV were 0.4 off and the worst 1.4; formation energies were 0.5 eV off for Schottky and Frenkel pairs, nearly all in halides, and a like calculation of neutral oxygen vacancies was 0.8 eV off. All those tests but the oxygen vacancies' had VASP's energies for the supercells, and not our DFT code's. The cells weren't relaxed again in our DFT code, which would usually change the energies only slightly. A capture's relaxation and emission peak are more sensitive to that."}, "notes": ["Charges from +1 to −1 were calculated, in a supercell of 56 atoms whose images lie 10.5 Å apart. There, at one mean-value k-point, away from Γ, VASP relaxed twelve defect structures with PBEsol, and then, with r²SCAN, the best at each charge that the defect held. A relaxation stops, often at its first step in the second functional, once it is predicted to gain under 4 meV more in the first or 8 meV in the second, and that gain is counted. One that runs out of steps may have up to 50 meV left. The size correction (after Kumagai and Oba) uses a static permittivity of 9.5 to 11.4 by axis. Of two sites it is on the one that is lowest at a charge of +1, by 0.82 eV in PBEsol. Its other charges were started only there, and on another site its levels may differ.", "The remaining notes are on the crystal's structure and ground state.", "Nearly all the compounds of Fr from which the hull is built are copies of like elements' compounds, so a missing competing phase is likelier than usual.", "The gap in r²SCAN is typically 20 to 30% too narrow, by our tests."], "caution": "Some of these results are doubtful; see the notes after them.", "structure": {"cell": {"a": 5.768, "c": 8.76}, "sites": [["Fr", "1a", 0, 0, 0], ["Fr", "2d", "1/3", "2/3", 0.2264], ["Lu", "1b", 0, 0, 0.5], ["P", "2d", "1/3", "2/3", 0.6967], ["O", "2d", "1/3", "2/3", 0.8714], ["O", "6i", 0.1865, 0.8135, 0.6382]], "relaxed_in": "r²SCAN", "starting_structure": "a guess, made by putting other elements into a known structure and scaling its cell"}, "values": {"host_band_gap_eV": 6.08, "stable_charges": [1, 0, -1], "transition_levels": [{"charges": "+1/0", "above_valence_band_eV": 3.76, "below_conduction_band_eV": 2.32}, {"charges": "0/-1", "above_valence_band_eV": 3.86, "below_conduction_band_eV": 2.23}], "formation_energy_with_fermi_level_at_valence_band_top_eV": {"+1": -1.22, "0": 2.54, "-1": 6.39}, "formation_energy_with_fermi_level_in_mid_gap_eV": 1.82, "growth_for_these_energies": {"favours_the_defect": "most", "chemical_potentials_from_elements_at_0_K_eV": {"Cl": -3.05, "O": -3.6}, "in_equilibrium_with": ["solid LuPO₄ from the Materials Project", "solid FrLuP₂O₇ (structure by analogy)", "solid FrCl (structure by analogy)", "solid Fr₃P₇ (structure by analogy)"]}, "unpaired_electrons": {"+1": 0, "0": 1, "-1": 0}, "capture_of_a_carrier": {"charge_before": 0, "captures": "hole", "zero_phonon_line_eV": 3.76, "relaxation_energy_eV": null, "mean_phonon_energy_meV": null, "huang_rhys_factor": null, "classical_barrier_to_nonradiative_capture_eV": null, "emission_peak_if_radiative_eV": null, "emission_width_at_300_K_eV": null}}, "ground_state": {"method": "r²SCAN", "program": "our DFT code", "energy_above_hull_meV_per_atom": 0, "magnetic_order": "none"}, "notes_on_the_results": {"notes": ["Aligned by the mean electrostatic potential, HSE06's valence-band top lies 0.81 eV below r²SCAN's, and its conduction-band bottom 0.09 eV above r²SCAN's, whose gap is 5.17 eV with the supercell's settings. These values leave out spin–orbit coupling, which hardly changes the ground state's gap. Unless it is said below, a deep level stays put while those edges move, so its depth changes by that edge's shift.", "The formation energies and levels are from single points in our DFT code with r²SCAN, at the same k-point, on the structures that VASP relaxed: the perfect cell's and the defect's at charges of +1, 0 and −1. The elements' energies are our DFT code's too, as the chemical potentials are. The structures, the spins, the orbitals that decide which states count and the relaxation that follows a capture are VASP's. So are r²SCAN's own gap and band edges above, and the energy by which the perfect crystal traps a carrier, which therefore compares only roughly with the energies here.", "At a charge of +1, it has 1 P at 2.15 Å, where O had 1 P at 1.53 Å, and lies 0.3 Å off the site. At a charge of 0, with one unpaired electron and 91% of the atoms' spin on one P and three O, it has 3 O at 3.03 to 3.07 Å, 1 P at 3.07 Å and 7 Fr at 3.15 to 3.55 Å, where O had 1 P at 1.53 Å, 3 O at 2.51 Å and 7 Fr at 3.11 to 3.52 Å, and lies 0.5 Å off the site, and one P atom has moved 1.0 Å away from the defect's site. At a charge of −1, it has 3 O at 3.06 to 3.10 Å, 7 Fr at 3.12 to 3.54 Å and 1 P at 3.33 Å, where O had 1 P at 1.53 Å, 3 O at 2.51 Å and 7 Fr at 3.11 to 3.52 Å, and lies 0.6 Å off the site, and one P atom has moved 1.2 Å away from the defect's site.", "At a charge of 0 the defect can capture a hole from the valence-band top, which frees 3.76 eV. The energy that the atoms then give to phonons is uncertain, since before they move the captured carrier may lie partly in a band, so it isn't given, and nor is what follows from it. Any error in HSE06's gap passes into these energies. The hole is taken from its band's edge, though by this method it first traps itself in this crystal, by 0.91 eV, which would lower the zero-phonon line by as much.", "Cl₂ and O₂ are taken as no richer than at 1000 K and 1 bar, and all else is at 0 K. With the Fermi level less than 1.22 eV above the valence-band top its energy is below zero, so it would form until it had pushed the Fermi level back. The supercell's shape and volume were held, and the strain around this Cl reaches its images, so the formation energies may be too high or too low.", "The charge 0 is stable by only 0.05 eV, which is within this method's error, so it may not be stable at all. Only the nearest neighbours are listed, so longer bonds may be left out. HSE06 often makes so wide a gap too narrow, by a few tenths of an eV or, in the widest, by over 2 eV, so levels may lie further from one edge or both than is given, and one just inside the true gap may be missed. The edges' error also passes into the formation energies of charged states, and of those with a shallow or localised carrier."]}, "run_times": {"this_property": ["Our DFT code, r²SCAN single point, 5 runs: from 12 s (14 atoms, 48 k-points) to 5.1 min (56 atoms, 1 k-point, spin-polarised) on 4 vCPUs (Intel Xeon), summing to 12 min.", "Our DFT code, HSE06 single point with band energies (14 atoms, 36 k-points, bands at 2 k-points): 2.6 min on 16 vCPUs (Intel Xeon).", "Our DFT code, r²SCAN single point with band energies (14 atoms, 100 k-points, bands at 4 k-points): 16 s on 4 vCPUs (Intel Xeon).", "Our DFT code, r²SCAN DFPT Γ-point phonons, permittivity and Born charges with their ground state (14 atoms, 48 k-points, 4×4×4 k-mesh for the field's response in a reduced basis): 3.2 min on 16 vCPUs (AMD EPYC).", "pydefect, finite-size charge corrections, 13 runs: 2 to 3 s each on 4 vCPUs (Intel Xeon), summing to 28 s.", "Its runs, timed or not, include those on the perfect crystal, and any on an element, but not those behind its hull of competing phases."]}}